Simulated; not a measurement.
{"formula": "UAs2", "space_group": "P4/nmm", "property": "band gap", "method": {"name": "HSE06, without phonons or spin–orbit coupling", "program": "dft", "known_error": "In our tests HSE06 closed several narrow gaps, of up to 0.3 eV, and an optical one of 0.75 eV. A zero can also be false where the real crystal has a lower symmetry."}, "notes": ["The run keeps the crystal's symmetry, so it could miss a gap that needs orbitals or charges to order.", "The remaining notes are on the crystal's structure and ground state.", "A partly filled 5f shell has several states in r²SCAN, and a calculation can end in one that is up to 0.1 eV per atom above the lowest, with another gap and another ranking of the magnetic orders. In our tests, r²SCAN's volumes for metals with moments on uranium ran from 4% too small to 7% too large.", "DFT can miss strong correlation in the 5f bands of uranium, so the real states at the Fermi level may be quite different.", "r²SCAN can give a metal moments that are too large, or that the real one lacks, and can choose the wrong order."], "caution": "The crystal's structure or ground state is in some doubt; see the notes after the results.", "structure": {"origin_choice": 2, "cell": {"a": 3.987, "c": 8.269}, "sites": [["U", "2c", 0.25, 0.25, 0.2823], ["As", "2a", 0.75, 0.25, 0], ["As", "2c", 0.25, 0.25, 0.6387]], "relaxed_in": "r²SCAN", "starting_structure": "a measured one from the Crystallography Open Database"}, "values": {"band_gap_eV": 0.0}, "measured": ["Measured: band gap 0 eV (a metal, no gap)."], "ground_state": {"method": "r²SCAN", "program": "dft", "energy_above_hull_meV_per_atom": 0, "band_gap_eV": 0.0, "band_gap_with_spin_orbit_eV": 0.0, "magnetic_order": "antiferromagnetic"}, "notes_on_the_results": {"notes": ["The remaining notes are on the crystal's structure and ground state.", "The ground state's moments on uranium are the spins alone, without the orbital moments that spin–orbit coupling brings. The real moments on uranium, and their order, may be quite different, and in many such metals they vanish.", "In its magnetic order, a distortion strains the crystal by up to 1.4% and shifts atoms by up to 0.05 Å, which is averaged out in the structure that is given."]}, "run_times": {"this_property": ["HSE06 single point with band energies (12 atoms, 72 k-points, bands at 12 k-points, spin-polarised): 24 min on 16 vCPUs (AMD EPYC).", "HSE06 single point with band energies (12 atoms, 72 k-points, bands at 12 k-points, spin-polarised): 11 min on 32 vCPUs (AMD EPYC).", "PBEsol+U single point, 3 runs (12 atoms, 12 k-points, spin-polarised): 12 to 25 s each on 4 vCPUs (AMD EPYC), summing to 56 s.", "PBEsol+U search for the lowest filling of the orbitals (12 atoms, 12 k-points, spin-polarised, light settings): 66 s on 4 vCPUs (AMD EPYC).", "Together these used 12 vCPU-hours."]}}